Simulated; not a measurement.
{"formula": "Zn2Te3O8", "space_group": "C2/c", "property": "relaxed structure and ground state", "method": {"name": "r²SCAN0", "program": "dft", "in_general": "The crystal is relaxed with density functional theory in a plane-wave PAW code, using r²SCAN0, a hybrid of r²SCAN with a quarter of exact exchange, with spin. DFT starts from a learned potential's guess (PET-MAD or PET-OMat) where that lies near the starting structure, and from the starting structure too where the guess goes far. A few collinear magnetic orders are tried wherever a moment survives, and the relaxation keeps the starting symmetry unless such an order lowers it. All this is at 0 K, for perfectly ordered crystals, without zero-point energy, spin–orbit coupling, a Hubbard U or long-range dispersion forces. Here r²SCAN relaxes each crystal first and searches its magnetic orders. r²SCAN0 then relaxes it again on a coarser k-mesh, and its energy is corrected to the usual mesh by the change that r²SCAN shows between the two. In HSE06, where we tested it, that leaves an error of about 2 meV per atom in an insulator, and up to 20 in a metal. Where both functionals give a crystal no moments and a gap of over 0.15 eV, and r²SCAN shows that the coarser mesh displaces its structure, that is corrected in the same way."}, "values": {"volume_Å3_per_atom": 14.59, "density_g_per_cm3": 5.62, "formation_energy_eV_per_atom": -1.268, "band_gap_eV": 5.89, "least_direct_gap_eV": 5.91, "magnetic_order": "none"}, "structure": {"cell": {"a": 12.645, "b": 5.161, "c": 11.793, "beta": 99.61}, "sites": [["Zn", "8f", 0.2264, 0.2235, 0.3419], ["Te", "4e", 0, 0.8716, 0.25], ["Te", "8f", 0.1375, 0.205, 0.0541], ["O", "8f", 0.0809, 0.0942, 0.3534], ["O", "8f", 0.1132, 0.0955, 0.6429], ["O", "8f", 0.1975, 0.3908, 0.1849], ["O", "8f", 0.2366, 0.5199, 0.4623]], "relaxed_in": "r²SCAN0", "starting_structure": "a measured one from the Crystallography Open Database", "before_relaxation": {"space_group": "C2/c", "cell": {"a": 12.71, "b": 5.21, "c": 11.82, "beta": 100}, "sites": [["Zn", "8f", 0.228, 0.2112, 0.3455], ["Te", "4e", 0, 0.8615, 0.25], ["Te", "8f", 0.1368, 0.196, 0.0544], ["O", "8f", 0.0788, 0.072, 0.356], ["O", "8f", 0.112, 0.12, 0.638], ["O", "8f", 0.197, 0.376, 0.1883], ["O", "8f", 0.239, 0.5, 0.465]]}}, "measured": ["Measured at an unlisted temperature: a = 12.710 Å, b = 5.210 Å, c = 11.820 Å and β = 100.00° (Naturwissenschaften 53, 273, 1966; COD 1528555). The relaxed volume is 1.6% smaller. In the measured cell, the relaxed fractional coordinates put every atom within 0.14 Å of its measured place."], "notes_on_the_results": {"notes": ["Relaxed Zn₂Te₃O₈: space group C2/c, 26 atoms in the primitive cell, 14.59 Å³ per atom, 5.62 g/cm³", "Neighbours: Zn has 6 O (5 at 1.98 to 2.21 and 1 at 2.60 Å) [1 more O at 3.02 Å]. Te1 has 4 O (2 at 1.85 and 2 at 2.07 Å). Te2 has 4 O (3 at 1.87 to 1.92 and 1 at 2.28 Å). O1 has 1 Te at 1.85 Å and 1 Zn at 1.98 Å (Te–O–Zn 125°). O2 has 2 Te at 1.92 and 2.07 Å and 1 Zn at 2.21 Å. O3 has 1 Te at 1.87 Å and 2 Zn at 2.02 Å. O4 has 2 Te at 1.89 and 2.28 Å and 2 Zn at 2.08 and 2.60 Å. The shortest Zn–Zn distance is 3.49 Å.", "Formation energy: −1.268 eV per atom, from hcp Zn (space group P6_3/mmc), trigonal Te (space group P3_121) and O₂ molecules.", "Magnetism: no moments.", "r²SCAN had relaxed the crystal to 14.79 Å³ per atom.", "Band gap (r²SCAN0): 5.89 eV, indirect, from the zone-boundary point k = (0.5, 0.5, −0.5) to the zone-boundary point k = (1, 0, 0). The least direct gap is 5.91 eV, at the zone-boundary point k = (0.5, 0.5, −0.5). On this structure r²SCAN's gap is 4.05 eV, from a point near k = (0.83, 0.43, −0.25) to a point near k = (0.73, 0.35, −0.32), and its least direct gap is 4.06 eV. Here k is in the reciprocal axes of the conventional cell."]}, "run_times": {"this_calculation": ["r²SCAN single point, 3 runs (26 atoms): from 11 s (9 k-points) to 49 s (98 k-points) on 4 vCPUs, summing to 78 s.", "r²SCAN single point (26 atoms, 98 k-points): 25 s on 16 vCPUs (AMD EPYC).", "r²SCAN relaxation (26 atoms, 24 k-points, 9 steps): 37 s on 4 vCPUs (Intel Xeon 6975P-C).", "r²SCAN0 relaxation (26 atoms, 9 k-points, 7 steps): 2.6 min on 16 vCPUs (Intel Xeon).", "r²SCAN single point with band energies, 3 runs (26 atoms, 24 k-points): from 13 s (bands at 44 k-points) to 17 s (bands at 15 k-points) on 16 vCPUs (AMD EPYC), summing to 45 s.", "r²SCAN0 single point with band energies (26 atoms, 16 k-points, bands at 5 k-points): 91 s on 16 vCPUs (AMD EPYC).", "Together these used 92 vCPU-minutes."]}}